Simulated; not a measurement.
{"formula": "Na2NiMnO4", "space_group": "P2/m", "property": "orbital make-up of the electronic states", "method": {"name": "r²SCAN+U (U = 2.4 eV on Ni and 1.7 eV on Mn), with Löwdin's projections of the states", "program": "our DFT code", "known_error": "In our tests on eleven compounds of Cr to Ni, VASP's U, which acts on other orbitals than our DFT code's, gave the d states 1 to 9 points more of the valence edge, in one made the lowest empty state another band's, and moved the d states' centre up by up to 0.4 eV and the anion's p down by up to 0.6 in the five where those were compared, while another choice of orbitals often changes a share by 10 to 60% of itself."}, "notes": ["Our DFT code projects the states on free atoms' orbitals, made orthogonal by Löwdin's method, and our own script averages over energy, so counts and shares are approximate.", "A shell's centre is the mean energy of the middle 80% of its filled states, over all its element's atoms, and its marks are the means around their 10% and 90% points. Its count includes its share of the bonds, so a formally empty shell has one too.", "What a shell has below the lowest energy that is counted, as in the 2s bands of N, O and F, is left out, so its count can be short.", "Energies are from the valence-band top, and states are counted down to −12 eV. A shell may have gaps between its marks, so its centre is a mean and needn't be a level. Weight in a distant band can pull a mark far out, and the centre too.", "The U lowers the filled states of the shell that it acts on and raises the empty ones, so these figures depend on its size.", "The shares of the highest filled and the lowest empty state are means over any states that are degenerate with them. Those within 0.3 eV can differ, since a flatter band nearby can outweigh that state.", "The rest of the states lies in shells that aren't named, such as most elements' outer s, or in no orbital, as between the atoms. Most metals' empty p shells aren't projected on, so their neighbours' counts and shares take in part of that weight.", "The remaining notes are on the crystal's structure and ground state.", "In our tests on oxides, the gap in r²SCAN with a U missed measured ones by 0.5 eV on average, and was about as often too wide as too narrow.", "r²SCAN+U can choose the wrong magnetic order, or give one to a crystal that really has none."], "caution": "The crystal's structure or ground state is in some doubt; see the notes after the results.", "values": {"filled_shells": {"Ni 3d": {"electrons_per_atom": 8.2, "centre_eV": -2.95, "lower_mark_eV": -5.6, "upper_mark_eV": -1.1}, "Mn 3d": {"electrons_per_atom": 4.8, "centre_eV": -4.9, "lower_mark_eV": -6.7, "upper_mark_eV": -2.4}, "O 2p": {"electrons_per_atom": 5.1, "centre_eV": -3.59, "lower_mark_eV": -5.9, "upper_mark_eV": -1.3}}, "shares_within_0.3_eV_of_the_valence_band_top_percent": {"O 2p": 72, "Ni 3d": 24, "Mn 3d": 3, "the rest": 1}, "shares_within_0.3_eV_of_the_conduction_band_bottom_percent": {"Mn 3d": 52, "O 2p": 37, "Ni 3d": 1, "the rest": 9}, "shares_of_the_highest_filled_state_percent": {"O 2p": 76, "Ni 3d": 23, "the rest": 1}, "shares_of_the_lowest_empty_state_percent": {"Mn 3d": 53, "O 2p": 32, "Ni 3d": 2, "the rest": 13}, "other_spins_edge_below_the_valence_band_top_eV": 0.92, "other_spins_edge_above_the_conduction_band_bottom_eV": 0.91, "top_and_bottom_have_opposite_spins": true}, "structure": {"cell": {"a": 5.196, "b": 2.951, "c": 5.518, "beta": 108.16}, "sites": [["Na", "1a", 0, 0, 0], ["Na", "1e", 0.5, 0.5, 0], ["Ni", "1f", 0, 0.5, 0.5], ["Mn", "1g", 0.5, 0, 0.5], ["O", "2m", 0.2557, 0, 0.6964], ["O", "2n", 0.2877, 0.5, 0.3021]], "relaxed_in": "r²SCAN+U (U = 2.4 eV on Ni and 1.7 eV on Mn)", "starting_structure": "a guess, made by putting other elements into another crystal's structure, and relaxing or resizing it with learned potentials"}, "ground_state": {"method": "r²SCAN+U", "program": "our DFT code", "energy_above_hull_meV_per_atom": 20, "magnetic_order": "ferrimagnetic", "kind_of_order_is_decided_in_this_method": false}, "notes_on_the_results": {"notes": ["The remaining notes are on the crystal's structure and ground state.", "The crystal lies 20 meV per atom above another structure of this formula, one from our own calculations in space group P2/c.", "The magnetic order is undecided, since the lowest states are too close to rank with confidence.", "The gap depends on the order: in r²SCAN+U and on the same k-points, another state, with opposed spins and no net moment, has a gap that is 0.16 eV wider."]}, "run_times": {"this_property": ["Our DFT code, r²SCAN+U single point with density of states (8 atoms, 360 k-points, 2,299-point k-mesh for the density of states, spin-polarised): 53 s on 16 vCPUs (Intel Xeon)."]}}